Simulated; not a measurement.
{"formula": "LiSr2ReN4", "space_group": "P2_1/m", "property": "refractive index and optical absorption", "method": {"name": "r²SCAN by independent particles, moved to HSE06's gap, without excitons, local fields, phonons or spin–orbit coupling", "program": "dft", "known_error": "In our tests on 54 crystals with direct gaps over 1.2 eV, it missed the refractive index measured below the gap by 3% on average, while Abbe numbers were about a quarter too high, and absorption near the edge was often only half the measured."}, "notes": ["If p, d or f levels of Re form a band edge, spin–orbit coupling mixes them, which can brighten a weak or forbidden transition, though not one that parity forbids, and can shrink the spread between polarisations.", "The onsets share the error of HSE06's gap. In our tests on 150 semiconductors to which it gave 1 to 4 eV, HSE06 missed the measured gap by 0.3 eV on average, and was up to about 1 eV too narrow in ionic ones.", "The remaining notes are on the crystal's structure and ground state.", "The gap in r²SCAN is typically 20 to 30% too narrow, by our tests."], "values": {"refractive_index_at_long_wavelengths": 2.34, "electronic_permittivity": 5.48, "refractive_index_at_589_nm": 2.46, "refractive_index_at_589_nm_by_polarisation": {"along b": 2.42, "at 5° from c": 2.48, "nearly perpendicular to the bc plane": 2.49}, "birefringence_at_long_wavelengths": 0.062, "birefringence_at_589_nm": 0.073, "abbe_number": 14, "onset_of_direct_absorption_at_1_per_μm_eV": 3.27, "onset_above_band_gap_eV": 0.41, "onset_of_direct_absorption_at_10_per_μm_eV": 3.97, "direct_absorption_at_589_nm_per_μm": 0, "efficiency_of_an_ideal_solar_cell_0.5_μm_thick_by_direct_absorption_percent": 2.4}, "structure": {"cell": {"a": 6.167, "b": 5.852, "c": 6.888, "beta": 106.51}, "sites": [["Li", "2e", 0.1904, 0.25, 0.3106], ["Sr", "2e", 0.7175, 0.25, 0.4311], ["Sr", "2e", 0.7614, 0.25, 0.9432], ["Re", "2e", 0.2168, 0.25, 0.798], ["N", "2e", 0.3817, 0.25, 0.0625], ["N", "2e", 0.3994, 0.25, 0.6283], ["N", "4f", 0.0302, 0.0054, 0.7482]], "relaxed_in": "r²SCAN", "starting_structure": "a calculated one from the Materials Project"}, "ground_state": {"method": "r²SCAN", "program": "dft", "energy_above_hull_meV_per_atom": 0, "magnetic_order": "none"}, "notes_on_the_results": {"notes": ["Every transition is moved up by 0.64 eV, which makes the least direct gap 2.86 eV, as in HSE06. That is also its band gap.", "The transition across r²SCAN's least direct gap, at Γ, is forbidden or nearly so: its Kane energy 2|p|²/m is under 0.01 eV. The first transition at that point whose mean Kane energy is 1 eV or more lies 0.44 eV higher.", "Direct absorption that is under 1 per μm, but can still matter in a thick piece, begins at the least direct gap of 2.86 eV.", "Some polarisation reaches 1 per μm at 3.23 eV, and at 3.80 eV all of them do, a spread of 0.58 eV. The first polarisation lies at 18° from c and the last nearly perpendicular to the bc plane, 75° apart.", "Up to 10 eV, the mean ε₂, smoothed, has peaks of 7.0 at 4.5 eV, 6.1 at 5.9 eV and 7.1 at 7.9 eV.", "Sunlight (AM1.5G) offers 2.7 mA/cm² above the band gap of 2.86 eV, of which a film 500 nm thick on a mirror, with no reflection at its front, absorbs 1.0. With only the radiative loss of a perfect absorber with that gap, a film's efficiency would be 2.4%."]}, "run_times": {"this_property": ["HSE06 single point with band energies (16 atoms, 40 k-points, bands at 5 k-points): 18 s on 16 vCPUs (AMD EPYC).", "r²SCAN single point with independent-particle optics, 2 runs (16 atoms, 72 k-points): 23 s (1 k-point for the optics, 54 empty bands) and 5.3 min (81 empty bands) on 4 vCPUs (AMD EPYC).", "Together these used 27 vCPU-minutes."]}}